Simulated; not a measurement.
{"formula": "BaLaAgSe2S", "space_group": "Cmcm", "property": "point defect", "of": {"defect": "interstitial H"}, "method": {"name": "r²SCAN+rVV10 supercell at one k-point, searched from several starting structures in PBEsol, corrected for its size, and set against HSE06's band edges", "program": "VASP 6.6.1, with our DFT code for the band edges and the permittivity, and pydefect 0.10.1 for the correction", "known_error": "Hydrogen's levels were 0.07 eV from measured ones on average in eight semiconductors; formation energies were 0.5 eV off for Schottky and Frenkel pairs, nearly all in halides, and a like calculation of neutral oxygen vacancies was 0.8 eV off."}, "notes": ["Charges from +1 to −1 were calculated, in a supercell of 48 atoms whose images lie 9.6 Å apart. There, at one mean-value k-point, away from Γ, VASP relaxed twelve defect structures with PBEsol, and then, with r²SCAN+rVV10, the best at each charge that the defect held. A relaxation stops, often at its first step in the second functional, once it is predicted to gain under 4 meV more in the first or 8 meV in the second, and that gain is counted. One that runs out of steps may have up to 50 meV left. The size correction (after Kumagai and Oba) uses a static permittivity of 12.4 to 15.5 by axis.", "H₂ is taken as no richer than at 1000 K and 1 bar, and all else is at 0 K. Steam and hydrogen's other gaseous compounds are counted only as solids at 0 K, so in a crystal that hydrogen reduces easily the true formation energy is higher.", "Only its likeliest places were calculated, so a lower one may have been missed. Only the nearest neighbours are listed, so longer bonds may be left out.", "The remaining notes are on the crystal's structure and ground state.", "r²SCAN+rVV10 puts Cu's and Ag's filled d levels too high, so such a compound's gap is typically 0.6 to 1.1 eV too narrow, and can close."], "caution": "Some of these results are doubtful; see the notes after them.", "structure": {"cell": {"a": 4.343, "b": 14.02, "c": 10.804}, "sites": [["Ag", "4c", 0, 0.4732, 0.25], ["Ba", "4c", 0, 0.7399, 0.25], ["La", "4a", 0, 0, 0], ["Se", "8f", 0, 0.3567, 0.0588], ["S", "4c", 0, 0.0755, 0.25]], "relaxed_in": "r²SCAN+rVV10", "starting_structure": "a calculated one from the Open Quantum Materials Database"}, "values": {"host_band_gap_eV": 2.31, "stable_charges": [1, -1], "transition_levels": [{"charges": "+1/-1", "above_valence_band_eV": 1.49, "below_conduction_band_eV": 0.82}], "formation_energy_with_fermi_level_at_valence_band_top_eV": {"+1": 0.54, "0": 2.25, "-1": 3.51}, "formation_energy_with_fermi_level_in_mid_gap_eV": 1.7, "growth_for_these_energies": {"favours_the_defect": "most", "chemical_potentials_from_elements_at_0_K_eV": {"H": -0.71}, "in_equilibrium_with": ["H₂ gas at 1000 K and 1 bar"]}, "capture_of_a_carrier": {"charge_before": -1, "captures": "hole", "zero_phonon_line_eV": 1.27, "relaxation_energy_eV": 0.56, "mean_phonon_energy_meV": 43, "huang_rhys_factor": 12.8, "classical_barrier_to_nonradiative_capture_eV": 0.23, "emission_peak_if_radiative_eV": 0.71, "emission_width_at_300_K_eV": 0.44}}, "ground_state": {"method": "r²SCAN+rVV10", "program": "our DFT code", "energy_above_hull_meV_per_atom": 0, "magnetic_order": "none"}, "notes_on_the_results": {"notes": ["Aligned by the mean electrostatic potential, HSE06's valence-band top lies 0.33 eV below r²SCAN+rVV10's, and its conduction-band bottom 0.12 eV above r²SCAN+rVV10's, whose gap is 1.86 eV with the supercell's settings. Unless it is said below, a deep level stays put while those edges move, so its depth changes by that edge's shift.", "The level (+1/−1) takes more than one electron at once (negative U), and there the charge 0 lies 0.22 eV higher.", "At a charge of +1, it has 1 Se at 1.48 Å. At a charge of −1, it has 1 Ag at 1.90 Å and 2 La at 2.27 Å.", "At a charge of −1 the defect can capture a hole from the valence-band top, which frees 1.27 eV. The atoms then move, by 4.5 amu^½ Å in mass-weighted distance, and give 0.56 eV to phonons, so the emission peaks at 0.71 eV. Of that relaxation, 0.15 eV is the correction for the cell's size, mostly for the ions' polarisation beyond it. The motion and its forces are only those within the cell. By the forces that set off that motion, the phonons' mean energy is 43 meV, and so the Huang–Rhys factor is 13. That makes the band 0.37 eV wide at half its height in the cold, and 0.44 eV at 300 K. The two states' parabolas cross 0.23 eV up, which is the classical barrier to capture without light. Any error in HSE06's gap passes into these energies. This capture is at the level (0/−1), 1.27 eV above the valence-band top and 1.04 eV below the conduction-band bottom. That isn't among the levels above, since the state at a charge of 0 misses being stable by 0.22 eV where it comes nearest. In that state, with one unpaired electron and 67% of the atoms' spin on one Ag, one H and two Se, it has 1 Ag at 1.81 Å and 2 La at 2.45 Å. Stiff modes rule the phonons' mean energy, so the Huang–Rhys factor is a lower bound. In our tests in GaN, this method's emission peaks were 0.15 to 0.9 eV too low.", "Much of the conduction-band bottom lies on La, whose 4f levels r²SCAN+rVV10 misplaces, so the defect's levels are less sure than usual."]}, "run_times": {"this_property": ["Our DFT code, r²SCAN single point, 2 runs (12 atoms): 12 s (48 k-points) and 18 s (144 k-points) on 4 vCPUs (AMD EPYC).", "Our DFT code, r²SCAN single point with band energies (12 atoms, 48 k-points, bands at 52 k-points): 10 s on 16 vCPUs (AMD EPYC).", "Our DFT code, r²SCAN single point with band energies, 2 runs (12 atoms, 48 k-points): 13 s (bands at 16 k-points) and 14 s (bands at 8 k-points) on 4 vCPUs (AMD EPYC).", "Our DFT code, HSE06 single point with band energies (12 atoms, 48 k-points, bands at 2 k-points): 4.6 min on 16 vCPUs (Intel Xeon).", "Our DFT code, r²SCAN single point with band energies (12 atoms, 81 k-points, bands at 4 k-points): 21 s on 4 vCPUs (Intel Xeon).", "Our DFT code, r²SCAN DFPT Γ-point phonons, permittivity and Born charges with their ground state (12 atoms, 48 k-points, further k-points of its own for the field's response): 55 s on 16 vCPUs (AMD EPYC).", "pydefect, finite-size charge corrections, 19 runs: 2 to 3 s each on 4 vCPUs (AMD EPYC), summing to 48 s.", "Its runs, timed or not, include those on the perfect crystal, and any on an element, but not those behind its hull of competing phases."]}}